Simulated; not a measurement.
{"formula": "ErPt2", "space_group": "Fd-3m", "property": "relaxed structure and ground state", "method": {"name": "vdW-DF3-opt2", "program": "VASP 6.6.1", "in_general": "The crystal is relaxed with density functional theory in VASP, a plane-wave PAW code, using vdW-DF3-opt2, a nonlocal van der Waals functional, with spin. DFT starts from a learned potential's guess (PET-MAD or PET-OMat) where that lies near the starting structure, and from the starting structure too where the guess goes far. A few collinear magnetic orders are tried wherever a moment survives, and the relaxation keeps the starting symmetry unless such an order lowers it. All this is at 0 K, for perfectly ordered crystals, without zero-point energy, spin–orbit coupling or a Hubbard U. VASP gives the energies, forces and stresses, and our own optimiser moves the atoms and the cell, with the stress corrected for the finite cutoff.", "caveats": ["Holding 4f in the core can leave false steps in formation energy against La and Lu, which keep it in the valence. We haven't measured them in vdW-DF3-opt2. A frozen 4f shell overstates the lanthanides' contraction. In our r²SCAN tests against measured cells, insulators' volumes were typically 2% too large with Pr or Nd and 1 to 2% too small with Dy to Tm, against 0.5% too large with Y, La or Lu.", "Our PAW files hold the 4f electrons of Er in the core, as those of a trivalent ion, so its 4f moments and levels are left out unless a method treats that shell by name."]}, "notes": ["Er is calculated as trivalent, with its 4f electrons held in the core, so their moment and levels are left out.", "Holding 4f in the core can leave false steps in formation energy against La and Lu, which keep it in the valence. We haven't measured them in vdW-DF3-opt2. A frozen 4f shell overstates the lanthanides' contraction. In our r²SCAN tests against measured cells, insulators' volumes were typically 2% too large with Pr or Nd and 1 to 2% too small with Dy to Tm, against 0.5% too large with Y, La or Lu."], "values": {"volume_Å3_per_atom": 18.28, "density_g_per_cm3": 16.88, "formation_energy_eV_per_atom": -1.127, "band_gap_eV": 0.0, "magnetic_order_without_4f_moments": "none"}, "structure": {"origin_choice": 2, "cell": {"a": 7.599}, "sites": [["Er", "8a", 0.125, 0.125, 0.125], ["Pt", "16d", 0.5, 0.5, 0.5]], "relaxed_in": "vdW-DF3-opt2", "starting_structure": "a measured one from the Crystallography Open Database", "before_relaxation": {"space_group": "Fd-3m", "origin_choice": 2, "cell": {"a": 7.575}, "sites": [["Er", "8a", 0.125, 0.125, 0.125], ["Pt", "16d", 0.5, 0.5, 0.5]]}}, "measured": ["Measured at an unlisted temperature: a = 7.575 Å (Transactions of the Metallurgical Society of AIME 236, 1509, 1966; COD 1524291). The relaxed volume is 0.9% larger."], "notes_on_the_results": {"notes": ["Relaxed ErPt₂: space group Fd-3m, 6 atoms in the primitive cell, 18.28 Å³ per atom, 16.88 g/cm³", "Neighbours: Er has 12 Pt at 3.15 Å and 4 Er at 3.29 Å. Pt has 6 Pt at 2.69 Å and 6 Er at 3.15 Å [icosahedron].", "Formation energy: −1.127 eV per atom, from hcp Er (space group P6_3/mmc) and fcc Pt (space group Fm-3m).", "Magnetism: no moments. No lower state came from starting with parallel spins. Er's 4f moment is left out, since its 4f electrons are held in the core.", "Band gap (vdW-DF3-opt2): none, so it is a metal. The density of states at the Fermi level, averaged over about 0.1 eV, is 0.58 per eV per atom."]}, "run_times": {"this_calculation": ["VASP, vdW-DF3-opt2 single point, 4 runs (6 atoms): from 19 s (6×6×6 k-mesh, light settings) to 6.3 min (4×4×4 k-mesh, spin-polarised, light settings) on 16 vCPUs, summing to 7.8 min.", "The learned potential PET-OMat, finite-difference Hessian to precondition DFT's relaxation (6 atoms): 7 s on 4 vCPUs (AMD EPYC).", "VASP, vdW-DF3-opt2 relaxation (6 atoms, 6×6×6 k-mesh, 2 steps): 44 s on 16 vCPUs (AMD EPYC).", "VASP, vdW-DF3-opt2 single point with band energies (6 atoms, 432 k-points, bands at 45 k-points): 41 s on 16 vCPUs (AMD EPYC).", "Together these used 2.5 vCPU-hours."]}}